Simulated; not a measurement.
{"formula": "Tb3Fe5O12", "space_group": "Ia-3d", "property": "a first look at the mean thermal expansion and, from orthorhombic up, each axis's", "method": {"name": "quasi-harmonic phonons in a learned potential, starting from the crystal as relaxed in r²SCAN+U (U = 2.5 eV on Fe)", "program": "the learned potential PET-OMat", "settings": {"potential": "PET-OMat"}, "run_in": "PET-OMat", "by_quantity": ["bulk modulus: PET-OMat, Reuss's bound at 300 K, on a structure that the potential relaxed and DFT didn't", "Grüneisen parameter, linear thermal expansion: PET-OMat, quasi-harmonic to first order, on a structure that the potential relaxed and DFT didn't, at 300 K", "heat capacity: PET-OMat, quasi-harmonic to first order, at constant pressure, on a structure that the potential relaxed and DFT didn't, at 300 K", "mean linear thermal expansion: PET-OMat, quasi-harmonic to first order, on a structure that the potential relaxed and DFT didn't"], "in_general": "The potential, not DFT, relaxes the crystal, whose phonons are calculated with it pulled and pushed. Grüneisen's relation gives the expansion, at the volume of 0 K. A potential's phonons can change erratically with strain. Which axis expands most is often wrong. The potential gives the forces and stresses. Our own scripts relax the crystal and take its compliance and force constants by finite differences, phonopy interpolates those, and the scripts sum over the modes.", "caveats": ["This first-order formula was chosen here over the full quasi-harmonic one because it matched measured expansions better, and this crystal may have been among those compared.", "Our PAW files hold the 4f electrons of Tb in the core, as those of a trivalent ion, so its 4f moments and levels are left out unless a method treats that shell by name."]}, "structure": {"cell": {"a": 12.414}, "sites": [["Tb", "24c", 0.125, 0, 0.25], ["Fe", "16a", 0, 0, 0], ["Fe", "24d", 0.375, 0, 0.25], ["O", "96h", 0.0272, 0.0567, 0.6505]], "relaxed_in": "r²SCAN+U (U = 2.5 eV on Fe)", "starting_structure": "a measured one from the Crystallography Open Database"}, "values": {"mean_linear_thermal_expansion_at_300_K_by_a_learned_potential_in_10⁻⁶/K": 9.0, "mean_linear_thermal_expansion_from_300_to_1000_K_by_a_learned_potential_in_10⁻⁶/K": 10.3, "mean_Grüneisen_parameter_at_300_K_by_a_learned_potential": 1.46, "thermal_pressure_coefficient_at_300_K_by_a_learned_potential_in_MPa/K": 3.9, "Reuss_bulk_modulus_at_300_K_by_a_learned_potential_in_GPa": "141.2 (and 148.3 at 0 K without vibrations)", "heat_capacity_at_constant_pressure_at_300_K_by_a_learned_potential_in_J/(K·mol_of_atoms)": 20.2, "thermal_expansion_along_a_at_300_K_by_a_learned_potential_in_10⁻⁶/K": 9.0, "thermal_expansion_along_b_at_300_K_by_a_learned_potential_in_10⁻⁶/K": 9.0, "thermal_expansion_along_c_at_300_K_by_a_learned_potential_in_10⁻⁶/K": 9.0}, "notes_on_the_results": {"notes": ["Thermal expansion, quasi-harmonic to first order, in the learned potential PET-OMat, which learned PBE. The potential itself relaxed the crystal, to 12.36 Å³ per atom, and every value here is for that structure, which DFT didn't relax. The phonons are on a dense mesh, with the crystal pulled and pushed a little. It leaves out electrons, spins, defects, melting and other changes of phase, and any anharmonicity beyond the modes' shift with strain. PET-OMat learned the oxides and fluorides of Fe with a Hubbard U. PET-OMat takes no spins as input, and learned mostly from parallel ones.", "At 300 K the mean linear coefficient is 9.0 × 10⁻⁶/K. The mean coefficient is 4.2 at 100 K, 7.5 at 200 K, 9.8 at 400 K, 10.2 at 500 K, 10.6 at 700 K, 10.8 at 1000 K and 10.9 at 1300 K, and averages 10.3 from 300 to 1000 K. The modes and the stiffness are kept as at 0 K, so a real crystal's coefficient usually rises further when hot.", "At 300 K the coefficient is the mean Grüneisen parameter, 1.46, times the heat capacity, 2.66 J/(K cm³), over three times the bulk modulus, 144.0 GPa by Reuss's bound, all at the volume that zero-point motion gives at 0 K. The first two multiply to the thermal pressure coefficient, by which the pressure rises at fixed volume: 3.90 MPa/K.", "The lowest third of the modes, at 140 cm⁻¹ on average and with 43% of their kinetic energy on Tb, have a Grüneisen parameter of 1.62, and add 4.0 × 10⁻⁶/K to the mean coefficient. For the middle third (300 cm⁻¹, 74% on O) those are 1.45 and 3.1, and for the highest (532 cm⁻¹, 89% on O) 1.24 and 1.9.", "Zero-point motion changes the static crystal's volume by +0.72%, and warming to 300 K by a further +0.48%. That takes the bulk modulus from the static crystal's 148.3 GPa to 141.2. The heat capacity at 300 K is 20.0 J/(K·mol of atoms) at constant volume, and 20.2 at constant pressure."]}, "run_times": {"this_calculation": ["The learned potential PET-OMat, relaxation (80 atoms): 19 s on 4 vCPUs (AMD EPYC).", "The learned potential PET-OMat, relaxation, and quasi-harmonic phonons in supercells (80-atom unit cell): 1.8 min on 16 vCPUs (Intel Xeon).", "Together these used 29 vCPU-minutes."]}}